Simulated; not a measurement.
{"title": "Selective deposition: MoCl₅ [molybdenum pentachloride] on a layer of the inhibitor Hacac [acetylacetone (enol)] on hydroxylated monoclinic ZrO₂(-111), with 4.5 bridging OH per nm²", "layer": {"each_molecule_binds_by": "Hacac + OH* → C₅H₇O₂* + H₂O", "molecules_in_the_full_cell": 4, "molecules_per_nm2": 3.0, "note": "The layer is taken as given here, whether or not it would form and last at a process's temperature."}, "notation": "A star marks what is bound to the surface, and an inhibitor's group is written as its formula in square brackets.", "series": [{"series": "Selective deposition: MoCl₅ [molybdenum pentachloride] on a layer of Hacac [acetylacetone (enol)] on each surface", "what_changes": "the surface"}, {"series": "Selective deposition: each precursor on a layer of Hacac [acetylacetone (enol)] on hydroxylated monoclinic ZrO₂(-111), with 4.5 bridging OH per nm²", "what_changes": "the precursor"}, {"series": "Selective deposition: MoCl₅ [molybdenum pentachloride] on a layer of each inhibitor on hydroxylated monoclinic ZrO₂(-111), with 4.5 bridging OH per nm²", "what_changes": "the inhibitor"}], "method": {"slab": "The slab was cut from the bulk crystal, with 3 trilayers, of which the lowest is held. Water was split on it, at places that were sought with the learned potential PET-MAD and ranked in r²SCAN+rVV10. Its back has the same ending, which is held too. Learned potentials proposed the layer's packing. For this record DFT relaxed all but the 45 held atoms of the slab's 174 (Zr₃₆C₂₀H₃₆O₈₂), in a periodic cell of 11.97 by 12.18 Å at 114° (1.33 nm²) that is 30 Å high. Those atoms and that height are the full layer's.", "dft": "Plane-wave PAW DFT, with a cutoff of 540 eV (around which the plane waves fade out), the Γ point alone, Gaussian smearing of 0.01 eV and a dipole correction. Each gas is one molecule in a box, at the same cutoff. Structures were converged on r²SCAN+rVV10's own forces, to 0.05 eV/Å, or at worst 0.1, unless a doubt says otherwise, by our optimiser, in which a learned potential only chooses the next point. Each energy is then a single point with a search for lower electronic states, magnetic ones included. The values in HSE06-D3(BJ), optB88-vdW and rev-vdW-DF2 are such single points on r²SCAN+rVV10's structures, and not those methods' own minima or saddles.", "search": "The structures were proposed by the potential PET-MAD (PET-MAD-S 1.6, learned from r²SCAN without spin), with D3(BJ) added. For binding, the whole precursor was dropped on the layer from up to 32 starts, and the lowest were briefly annealed with the layer. A reaction's own start counts as bound too, unless the potential's way in to it has a hump that would hinder it. A lower start behind such a hump is noted, or listed as a reaction if it binds by over 1.8 eV. Each search's energies count from the lowest, in DFT, of a few forms of the layer alone, among them any lower one that it had itself made. These reactions were searched, unless a note says otherwise: the sort that is fastest on the clean face and up to two others, at the roomiest places that the layer leaves, and the likeliest of a few sorts of attack on the inhibitor. For each, the precursor was lowered into the layer from up to 32 starts, held with its bonds half made, and annealed. The lowest structures were climbed to saddles, or scanned along those bonds. Where the top was low, the precursor was also drawn back out by stages, to look for a higher point on its way in. DFT then converged the best path's top and its products, but didn't follow the path between them. A saddle has a negative curvature in DFT along the reacting bonds, and may have soft unstable motions besides. Where none was reached, the top is a structure that springs held, without the springs' energy, which can lie above or below the true saddle. Where the way in has a top too, the values are for the one whose free energy at 500 K is estimated to be higher, and each rate takes whichever is higher by its own method and temperature. One search or more was repeated with springs that keep the face's reacting atoms or the attacked inhibitor in place, as its first path had strayed. That can also bar a real path, such as one that pulls an atom out of the face. Where DFT's top came out low enough for the way in to matter, that way was searched again, and its hump is given if DFT has it over 0.1 eV above the top. A second learned potential also annealed some of the best structures, and its structure is used where DFT found that clearly lower. A lower pose or path, or another reaction altogether, may exist.", "warnings": "The optimiser's points go through the program's interface for dynamics, which can warn of a trajectory's energy whenever the search jumps to an unrelated structure. A real change of electronic state at a given structure shows against its single point, and is then listed as a doubt.", "states": "All of these are r²SCAN+rVV10's, unless a key names another method. An atom's number is its place in the cell, and a bonded neighbour is any atom within about 1.3 times the sum of the covalent radii, which at a saddle can be a mere contact. Energies count from the surface before the step, with any arriving gas far away. Atoms' moments are Hirshfeld's. A slab's gap and edges are those of the whole thin slab at its k-points, surface states and underside included, so they aren't the material's own. The dipole is the whole cell's, and is positive where its positive end is on top. The room above a site is the mean distance to the inhibitors' nearest heavy atom from points 1.5, 3 and 4.5 Å above it, each counted up to 6 Å. Positions are those of the precursor and the atoms that hold it, with the vacuum along +z.", "rates": "Rates are by transition-state theory, from each named method's energies on r²SCAN+rVV10's structures, with a value for each temperature. The spread is the range of the methods' logarithms. rev-vdW-DF2 and optB88-vdW are close kin, so their agreement shows little. Gases are ideal, with their translation, rigid rotation, symmetry number and spin. Calculated vibrations are r²SCAN+rVV10's harmonic ones, of the whole molecule and of the surface's light atoms that it engages. A small imaginary one counts as real, and any under 50 cm⁻¹ is raised to that. Vibrations from the clean face are r²SCAN+rVV10's harmonic ones for the same sort of state without the inhibitor, so they leave out any entropy that crowding takes. Estimated vibrations come from a rule of ours, which turns a gas's rigid motions into soft vibrations and is fitted to calculated ones, so their prefactors are only typical ones. On 919 calculated states, most of them outside that fit, it misses the free energy's thermal part by 12% on average (about 13-fold in a rate at 280 °C), and by far more with bulky ligands, so it's shifted to match a like calculated state where there is one. Every site is taken to cover 0.2 nm², to match the calculated one, to ignore its neighbours and to trap each molecule that strikes it while it's empty. Desorption follows from that by detailed balance. “At once” marks a constant over kT/h, about 10¹³ s⁻¹, where this theory fails and no spread is given. A reaction's rate is how fast an unreacted site is converted for good, if that were its only reaction. A product can fall back until its by-product leaves, or until a further step uses it up, which is assumed to take a second. Only the time that a site spends unreacted is counted, so a rate can exceed that step's. The rate includes the wait for a molecule, so it can't exceed the collisions, and methods that all reach that limit may still differ on the barrier. Tunnelling, other conformers and a weakly bound molecule's free gliding are left out, so the spread isn't the whole error. These are single steps on an ideal face, and not rates of growth."}, "known_errors": ["This method's transition states missed our check against measurements: r²SCAN+rVV10 put 18 of 19, mostly of small molecules on silicon and metals, lower against the gas than experiments do, and was off by 0.38 eV on average (76% of their mean size, or 3.7 decades in a rate at 250 °C), and rev-vdW-DF2 by 0.30 eV (59%). A second check judged r²SCAN+rVV10's mean errors by pass marks that we fixed beforehand. Its measurements are mostly of small molecules, and its desorptions mostly of weakly bound ones, near 200 K. The 55 free-energy barriers to desorption from metals were 22% off, mostly too high, which passes, but is no better than guessing one value for all (rev-vdW-DF2 was 30% off, mostly too low, and misses). Without Au and Ag r²SCAN+rVV10's error is 32%, which would miss. The 31 on bare oxides and graphite were 18% off, which passes (rev-vdW-DF2 was 29% off, and misses). The 20 prefactors of desorption were 1.5 decades off, mostly too high, which only just passes, but is no better than guessing one value for all. The 16 free-energy barriers to a first reaction on metals were 26% off, mostly too low, which misses (rev-vdW-DF2 was 26% off, mostly too low, and misses). The 14 free-energy barriers to a layer's decomposition on metals were 51% off, mostly too high, which misses, and is no better than guessing one value for all (rev-vdW-DF2 was 50% off, and misses). The worst was four times too high, in a perfect layer that left its fragments no free site, and 3 more layers gave no value. The 10 chances that a precursor reacts at a collision were 4.2 decades off, too high in 8, which misses, and is no better than guessing one value for all (rev-vdW-DF2 was 4.0 decades off, too high in 8, and misses). About half of those references are our estimates from the dose that saturates a face, whereas the calculation is for its best site. The 12 chances that H₂ or CH₄ reacts at a collision with a metal were 1.6 decades off, too high in 12, which passes (rev-vdW-DF2 was 1.0 decades off, too high in 10, and passes). The 43 full layers' densities were 27% off, which misses. On metals the outcome was right for 42 of 43 molecules that react on heating, and 18 of 27 that leave whole, which misses. Another 5 of its slowest cases hadn't ended. No rate was checked for a precursor of Mo, Ru or Hf, on a native oxide, or for any precursor on a layer.", "The layer is one packing in a small periodic cell, on an ideal slab, and a missing molecule repeats in every cell. A real layer has a range of gaps, and boundaries and dirt, and can spread aside to make room. A co-reactant can also change it, as by hydrolysing a silane's remaining ligands. So these numbers don't say whether a real film grows. No barrier in a layer has been checked against a measurement.", "Forty cases on layers were searched again, from another seed and with twice the effort. In r²SCAN+rVV10, 76 bound states moved by 0.06 eV on average (5% of the binding), and three were lower by 0.2 to 0.9 eV. 126 reactions' tops moved by 0.15 eV (13% of their mean distance from the gas's level): 12 were lower by 0.2 to 1.3 eV, and 14 higher by 0.2 to 1.0. So the fastest rate at 250 °C moved over a hundredfold on 17 of 75 faces. Both searches share their potentials and their rules for sites, and can miss the same path.", "Outside the rates, energies are electronic ones, extrapolated to no smearing, with no zero-point, thermal or entropy terms and no spin–orbit coupling. They hold for this slab and coverage, and the slab's size wasn't varied for this case.", "These are calculated steps on ideal slabs, and no forecast of whether or where a film grows, even where the methods agree. A rule that we built on such steps called 22 of 50 published cases of selective deposition rightly (44%), where always saying “no selectivity” gets 25."], "on_the_full_layer": {"the_layer_alone": {"room_above_the_roomiest_site_Å": 2.6, "gap_eV": {"r²SCAN+rVV10": 3.21, "HSE06-D3(BJ)": 4.07}, "band_edges_from_the_vacuum_eV": {"r²SCAN+rVV10": {"highest_filled": -4.96, "lowest_empty": -1.75}, "HSE06-D3(BJ)": {"highest_filled": -5.41, "lowest_empty": -1.35}}, "dipole_e_Å": 0.9}, "binding": {"doubts": ["Some of these results are doubtful; see the notes after them."], "value": {"quantity": "adsorption energy of the whole precursor, which is negative where it binds", "eV": {"r²SCAN+rVV10": -0.71, "HSE06-D3(BJ)": -0.69, "optB88-vdW": -0.79, "rev-vdW-DF2": -0.51}, "agreement": "The slab's 4 methods with dispersion agree on the sign, and span 0.28 eV, or 39% of r²SCAN+rVV10's value."}, "held_by": "the charge that it has traded with the surface, with hydrogen bonding of its Cl to the face's H", "shortest_distances_Å": {"its Cl to the face's H": 2.45}, "height_of_its_Mo_above_the_undisturbed_layer's_highest_heavy_atom_Å": 1.1, "bader_charge_of_the_bound_molecule_e": -0.43, "changes_among_the_surface's_own_bonds": "Zr97–O135 formed", "notes_on_the_results": {"doubts": ["The bound precursor is partly or wholly an ion, with no bond to the face or the layer. Such ions repel, so this binding holds only for about one to a cell, and doesn't show that they would fill the sites.", "The search moved inhibitors by up to 2.1 Å across the face, and the energies include that. No barrier to those moves was calculated, so the layer may block more than this shows."]}}, "reactions": [{"sort": "scission of its Mo–Cl bond", "equation": "MoCl₅ → MoCl₄* + Cl*"}, {"sort": "exchange of its Cl with the face's O–H", "equation": "O–H* + MoCl₅ → O–MoCl₄* + HCl"}, {"sort": "an attack at the O that anchors the inhibitor, with a ligand going to the face's Zr", "equation": "[C₅H₇O₂]* + MoCl₅ → Cl* + [C₅H₇O₂]MoCl₄*", "outcome": "Its products didn't keep their bonds as DFT relaxed them."}], "rates": {"celsius": [250, 400, 550], "gas_pressure_Pa": 10, "log10_collisions_with_a_site_per_second": [4.1, 4.1, 4.0], "the_whole_molecule": {"vibrations": "estimated", "entropy_of_adsorption_J_per_mol_K_at_400_C_and_1_bar": -166, "desorption": {"log10_prefactor_per_second_at_400_C": 16.5, "arrhenius_activation_energy_eV_at_400_C": {"r²SCAN+rVV10": 0.57, "optB88-vdW": 0.64, "HSE06-D3(BJ)": 0.54}, "log10_rate_constant_per_second": {"r²SCAN+rVV10": [11.1, 12.3, 13.1], "rev-vdW-DF2": [13.0, "at once", "at once"], "optB88-vdW": [10.3, 11.7, 12.6], "HSE06-D3(BJ)": [11.3, 12.5, 13.2], "spread": [2.7, null, null]}}, "log10_share_of_sites_taken_if_it_did_not_react": {"r²SCAN+rVV10": [-6.9, -8.2, -9.0], "rev-vdW-DF2": [-8.8, -9.7, -10.2], "optB88-vdW": [-6.2, -7.6, -8.5], "HSE06-D3(BJ)": [-7.1, -8.4, -9.2], "spread": [2.6, 2.1, 1.7]}}, "reactions": [{"equation": "MoCl₅ → MoCl₄* + Cl*"}, {"equation": "O–H* + MoCl₅ → O–MoCl₄* + HCl"}]}}, "on_the_layer_with_one_molecule_missing": {"doubts": ["Some of these results are doubtful; see the notes after them."], "the_layer_alone": {"room_above_the_roomiest_site_Å": 3.3, "gap_eV": {"r²SCAN+rVV10": 3.55, "HSE06-D3(BJ)": 4.41}, "band_edges_from_the_vacuum_eV": {"r²SCAN+rVV10": {"highest_filled": -5.15, "lowest_empty": -1.6}, "HSE06-D3(BJ)": {"highest_filled": -5.63, "lowest_empty": -1.21}}, "dipole_e_Å": 0.88}, "binding": {"value": {"quantity": "adsorption energy of the whole precursor, which is negative where it binds", "eV": {"r²SCAN+rVV10": -0.78, "HSE06-D3(BJ)": -0.85, "optB88-vdW": -0.92, "rev-vdW-DF2": -0.66}, "agreement": "The slab's 4 methods with dispersion agree on the sign, and span 0.26 eV, or 33% of r²SCAN+rVV10's value."}, "held_by": "no bond or hydrogen bond, going by distances", "shortest_distances_Å": {"its Cl to an inhibitor's H": 2.8}, "height_of_its_Mo_above_the_undisturbed_layer's_highest_heavy_atom_Å": 1.2, "bader_charge_of_the_bound_molecule_e": -0.27, "notes_on_the_results": {"doubts": ["The search met a form of the layer that lies 0.16 eV below the one that it was given, and its energies count from that."]}}, "reactions": [{"sort": "scission of its Mo–Cl bond", "equation": "MoCl₅ → MoCl₄* + Cl*", "outcome": "DFT converged a saddle. That top lies below the bound precursor, so no barrier from there was found.", "doubts": ["Some of these results are doubtful; see the notes after them."], "values": [{"quantity": "energy of the saddle, from the layer and the gas apart", "eV": {"r²SCAN+rVV10": -1.65, "HSE06-D3(BJ)": -2.2, "optB88-vdW": -1.57, "rev-vdW-DF2": -1.24}, "agreement": "The slab's 4 methods with dispersion agree on the sign, and span 0.96 eV, or 58% of r²SCAN+rVV10's value."}, {"quantity": "that top less the same reaction's on the clean face, each from its own reactants apart, in its own cell and at its own best site, which needn't be the same one", "eV": {"r²SCAN+rVV10": 1.28, "HSE06-D3(BJ)": 1.22, "optB88-vdW": 1.15, "rev-vdW-DF2": 1.24}, "agreement": "The slab's 4 methods with dispersion agree on the sign, and span 0.13 eV, or 10% of r²SCAN+rVV10's value."}, {"quantity": "reaction energy with all the products on the surface, from the layer and the gas apart", "eV": {"r²SCAN+rVV10": -1.96, "HSE06-D3(BJ)": -2.53, "optB88-vdW": -1.85, "rev-vdW-DF2": -1.52}, "agreement": "The slab's 4 methods with dispersion agree on the sign, and span 1.01 eV, or 52% of r²SCAN+rVV10's value."}], "states": [{"state": "the reaction's top", "energy_eV": -1.65, "lengths_Å": {"Mo163–O117": 1.72, "Cl165–Zr101": 2.64, "Mo163–Cl165": 3.08}, "height_of_its_Mo_above_the_undisturbed_layer's_highest_heavy_atom_Å": -1.4, "other_changes_among_the_surface's_own_bonds": "Zr97–O137 and O111–H120 formed, and Zr103–O117 and O117–H120 parted", "bonded_neighbours_Å": {"Zr101": "O95 2.07, O112 2.10, O80 2.10, O106 2.10, O110 2.22, O90 2.27, Cl165 2.64", "O117": "Mo163 1.72, Zr91 2.37", "Mo163": "O117 1.72, Cl167 2.29, Cl164 2.29, Cl166 2.33, Cl168 2.54", "Cl165": "Zr101 2.64"}, "bader_charges_e": {"Zr101": 2.67, "O117": -0.92, "Mo163": 2.21, "Cl165": -0.71}, "moments_muB": {"cell": 1.0, "Mo163": 0.82}, "gap_eV": {"r²SCAN+rVV10": 1.37, "HSE06-D3(BJ)": 2.45}, "dipole_e_Å": -0.04}, {"state": "the products on the surface", "energy_eV": -1.96, "lengths_Å": {"Mo163–O117": 1.7, "Cl165–Zr101": 2.54, "Mo163–Cl165": 4.23}, "height_of_its_Mo_above_the_undisturbed_layer's_highest_heavy_atom_Å": -1.4, "other_changes_among_the_surface's_own_bonds": "Zr97–O137 and O111–H120 formed, and Zr103–O117 and O117–H120 parted", "bonded_neighbours_Å": {"Zr101": "O95 2.07, O106 2.11, O112 2.11, O80 2.13, O110 2.23, O90 2.28, Cl165 2.54", "O117": "Mo163 1.70, Zr91 2.37", "Mo163": "O117 1.70, Cl167 2.28, Cl164 2.29, Cl166 2.30, Cl168 2.42", "Cl165": "Zr101 2.54"}, "bader_charges_e": {"Zr101": 2.66, "O117": -0.92, "Mo163": 2.21, "Cl165": -0.73}, "moments_muB": {"cell": 1.0, "Mo163": 0.79}, "gap_eV": {"r²SCAN+rVV10": 1.4, "HSE06-D3(BJ)": 2.4}, "dipole_e_Å": 0.04}], "positions_Å": {"the reaction's top": "O80 4.51 2.90 12.45; O90 2.46 3.77 13.73; Zr91 1.61 1.71 13.99; O95 6.51 3.88 14.14; Zr101 4.55 3.34 14.51; Zr103 -1.42 3.53 14.67; O106 4.19 5.41 14.67; O110 5.77 1.50 14.73; O112 3.36 1.66 14.92; O117 1.24 2.22 16.27; Mo163 1.20 2.61 17.94; Cl164 -0.33 1.11 18.77; Cl165 3.94 3.69 17.05; Cl166 1.37 4.48 19.31; Cl167 2.75 1.59 19.27; Cl168 -0.91 3.87 17.28"}, "notes_on_the_results": {"doubts": ["Its saddle wasn't followed down to the reactants and the products.", "The search met a form of the layer that lies 0.16 eV below the one that it was given, and its energies count from that.", "The search moved inhibitors by up to 2.7 Å across the face, and the energies include that. No barrier to those moves was calculated, so the layer may block more than this shows."]}}, {"sort": "exchange of its Cl with the face's O–H", "equation": "O–H* + MoCl₅ → O–MoCl₄* + HCl"}, {"sort": "an attack at the O that anchors the inhibitor, with a ligand going to the face's Zr", "equation": "[C₅H₇O₂]* + MoCl₅ → Cl* + [C₅H₇O₂]MoCl₄*"}], "rates": {"celsius": [250, 400, 550], "gas_pressure_Pa": 10, "log10_collisions_with_a_site_per_second": [4.1, 4.1, 4.0], "the_whole_molecule": {"vibrations": "estimated", "entropy_of_adsorption_J_per_mol_K_at_400_C_and_1_bar": -166, "desorption": {"log10_prefactor_per_second_at_400_C": 16.5, "arrhenius_activation_energy_eV_at_400_C": {"r²SCAN+rVV10": 0.63, "rev-vdW-DF2": 0.52, "optB88-vdW": 0.78, "HSE06-D3(BJ)": 0.71}, "log10_rate_constant_per_second": {"r²SCAN+rVV10": [10.4, 11.8, 12.7], "rev-vdW-DF2": [11.5, 12.7, "at once"], "optB88-vdW": [9.0, 10.7, 11.8], "HSE06-D3(BJ)": [9.7, 11.3, 12.2], "spread": [2.5, 2.0, null]}}, "log10_share_of_sites_taken_if_it_did_not_react": {"r²SCAN+rVV10": [-6.3, -7.7, -8.6], "rev-vdW-DF2": [-7.4, -8.6, -9.3], "optB88-vdW": [-4.9, -6.6, -7.7], "HSE06-D3(BJ)": [-5.6, -7.2, -8.2], "spread": [2.5, 2.0, 1.6]}}, "reactions": [{"equation": "MoCl₅ → MoCl₄* + Cl*", "note": "By r²SCAN+rVV10 at 400 °C its product mostly falls back, so its rate rests on the assumed further step, and would be higher if that is quicker.", "vibrations": "calculated and from the clean face and estimated", "over_its_transition_state_from_the_bound_molecule": {"log10_rate_constant_per_second": {"r²SCAN+rVV10": ["at once", "at once", "at once"], "rev-vdW-DF2": ["at once", "at once", "at once"], "optB88-vdW": ["at once", "at once", "at once"], "HSE06-D3(BJ)": ["at once", "at once", "at once"]}}, "log10_reverse_rate_constant_per_second": {"r²SCAN+rVV10": [9.2, 9.9, 10.3], "rev-vdW-DF2": [9.5, 10.1, 10.5], "optB88-vdW": [9.5, 10.1, 10.5], "HSE06-D3(BJ)": [9.0, 9.8, 10.2], "spread": [0.5, 0.3, 0.3]}, "log10_rate_of_first_reaching_its_product_per_site_per_second": {"r²SCAN+rVV10": [4.1, 4.1, 4.0], "rev-vdW-DF2": [4.1, 4.1, 4.0], "optB88-vdW": [4.1, 4.1, 4.0], "HSE06-D3(BJ)": [4.1, 4.1, 4.0], "spread": [0.0, 0.0, 0.0]}, "log10_rate_per_site_per_second_if_it_were_the_only_reaction": {"r²SCAN+rVV10": [3.9, 0.2, -2.3], "rev-vdW-DF2": [-0.1, -3.2, -5.1], "optB88-vdW": [3.0, -0.7, -3.0], "HSE06-D3(BJ)": [4.1, 3.9, 1.1], "spread": [4.2, 7.1, 6.2]}}, {"equation": "O–H* + MoCl₅ → O–MoCl₄* + HCl"}, {"equation": "[C₅H₇O₂]* + MoCl₅ → Cl* + [C₅H₇O₂]MoCl₄*, where the inhibitor's group is in square brackets", "note": "Its energy rises all the way to its products, with no transition state. By r²SCAN+rVV10 at 250 °C its product mostly falls back, so its rate rests on the assumed further step, and would be higher if that is quicker.", "vibrations": "estimated", "log10_rate_per_site_per_second_if_it_were_the_only_reaction": {"r²SCAN+rVV10": [-14.1, -14.0, -13.9], "rev-vdW-DF2": [-15.7, -15.2, -14.9], "optB88-vdW": [-12.8, -13.0, -13.1], "HSE06-D3(BJ)": [-11.8, -12.2, -12.5], "spread": [3.9, 3.0, 2.4]}}]}, "notes_on_the_results": {"doubts": ["D3's coefficients for Mo switch near these structures, by a step of about 0.13 eV for each such atom, so HSE06-D3(BJ)'s values are less sure."]}}, "notes_on_the_results": {"doubts": ["Every OH bridges two Zr, whereas half of those on the like face of HfO₂ are terminal, so the two differ in their sites as well as their cation."]}, "run_times": ["annealing of the layer with the learned potential PET-MAD and D3(BJ), 2 runs (162 to 174 atoms): 802 to 817 s each on 16 vCPUs (AMD EPYC).", "search for the precursor's poses on the layer with the learned potential PET-MAD and D3(BJ), 2 runs (168 to 180 atoms): 882 to 920 s each on 16 vCPUs (Intel Xeon).", "search for the precursor's reaction in the layer with the learned potential PET-MAD and D3(BJ), 9 runs (168 to 180 atoms): 2,263 to 4,184 s each on 16 vCPUs (Intel Xeon).", "r²SCAN+rVV10 relaxation of a molecule in the DFT code, with the learned potential PET-MAD choosing the steps, 2 runs (2 to 6 atoms): 15 to 104 s each on 8 vCPUs (AMD EPYC).", "r²SCAN+rVV10 single point of a molecule in the DFT code, with a search for lower electronic states, 2 runs (2 to 6 atoms): 16 to 59 s each on 8 vCPUs (AMD EPYC).", "r²SCAN+rVV10 relaxation, with the learned potential PET-MAD choosing the steps, 22 runs (162 to 180 atoms): 33 to 1,203 s each on 16 vCPUs (AMD EPYC, Intel Xeon).", "anneals by molecular dynamics, and relaxations with a learned potential, and not DFT, 10 runs (168 to 180 atoms): 61 to 94 s each on one shared H100.", "r²SCAN+rVV10 single point, with a search for lower electronic states, 17 runs (162 to 180 atoms): 118 to 593 s each on 16 vCPUs (AMD EPYC, Intel Xeon).", "r²SCAN+rVV10 search for a saddle in the DFT code, with the learned potential PET-MAD choosing the steps, 7 runs (168 to 180 atoms): 479 to 1,472 s each on 16 vCPUs (AMD EPYC, Intel Xeon).", "rev-vdW-DF2 single point, with a search for lower electronic states, 3 runs (162 to 180 atoms): 64 to 135 s each on 16 vCPUs (AMD EPYC).", "optB88-vdW single point, with a search for lower electronic states, 3 runs (162 to 180 atoms): 97 to 132 s each on 16 vCPUs (AMD EPYC, Intel Xeon).", "HSE06-D3(BJ) single point, with a search for lower electronic states (174 atoms): 25 s on one H200.", "rev-vdW-DF2 single point of a molecule in the DFT code, with a search for lower electronic states, 2 runs (2 to 6 atoms): 15 to 35 s each on 8 vCPUs (AMD EPYC).", "optB88-vdW single point of a molecule in the DFT code, with a search for lower electronic states, 2 runs (2 to 6 atoms): 11 to 36 s each on 8 vCPUs (AMD EPYC).", "HSE06-D3(BJ) single point of a molecule in the DFT code, with a search for lower electronic states (6 atoms): 16 s on one H200.", "HSE06-D3(BJ) single point of a molecule in the DFT code, with a search for lower electronic states (2 atoms): 14 s on 8 vCPUs (AMD EPYC).", "rev-vdW-DF2 single points on 5 structures in the DFT code, with a search for lower electronic states (180 atoms): 577 s on 16 vCPUs (AMD EPYC).", "optB88-vdW single points on 5 structures in the DFT code, with a search for lower electronic states (180 atoms): 1,466 s on 16 vCPUs (Intel Xeon).", "HSE06-D3(BJ) single points on 5 structures in the DFT code, with a search for lower electronic states (180 atoms): 2,400 s on 16 vCPUs (AMD EPYC).", "r²SCAN+rVV10 held relaxation, with the learned potential PET-MAD choosing the steps, 2 runs (168 to 180 atoms): 299 to 957 s each on 16 vCPUs (AMD EPYC, Intel Xeon).", "HSE06-D3(BJ) single point, with a search for lower electronic states (162 atoms): 21 s on one H100.", "rev-vdW-DF2 single points on 9 structures in the DFT code, with a search for lower electronic states (168 atoms): 950 s on 16 vCPUs (AMD EPYC).", "optB88-vdW single points on 9 structures in the DFT code, with a search for lower electronic states (168 atoms): 2,384 s on 16 vCPUs (Intel Xeon).", "HSE06-D3(BJ) single points on 9 structures in the DFT code, with a search for lower electronic states (168 atoms): 6,194 s on 16 vCPUs (AMD EPYC).", "r²SCAN+rVV10 force constants by finite differences in the DFT code, 2 runs (162 to 168 atoms): 222 to 3,110 s each on 16 vCPUs (AMD EPYC, Intel Xeon).", "r²SCAN+rVV10 force constants by finite differences in the DFT code (6 atoms): 446 s on 8 vCPUs (AMD EPYC).", "search for the precursor's way in between the inhibitors with the learned potential PET-MAD and D3(BJ) (180 atoms): 1,616 s on 16 vCPUs (AMD EPYC).", "HSE06-D3(BJ) single point, with a search for lower electronic states (180 atoms): 566 s on 16 vCPUs (AMD EPYC)."]}